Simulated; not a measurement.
{"formula": "Li2AuGe", "space_group": "F-43m", "property": "surface energy and work function", "of": {"face": "(1 1 1)", "terminations": ["Li, with Ge at 0.89 Å beneath it as cut", "Li, with Au at 0.89 Å beneath it as cut"]}, "method": {"name": "r²SCAN on a slab", "program": "dft", "known_error": "In our r²SCAN tests, work functions were 0.2 eV too low on average and up to 0.7 (37 faces of 16 crystals), and five elements' mean surface energies within 21% of measurement; compounds' are untested."}, "notes": ["The surface stress is rough: in our test on one face of a metal, it went from 0.8 to 1.9 N/m with the mesh and the thickness.", "The cut breaks 24.2 Li–Au (2.67 to 3.09 Å), 18.2 Li–Li (2.67 Å), 6.1 Au–Ge (2.67 Å) and 6.1 Li–Ge (2.67 Å) bonds per nm², besides 18.2 Li–Ge (3.09 Å) contacts, for the two new faces together.", "The slab's two sides differ, so its energy and stress are their means, and any pair of numbers is in the order of the terminations.", "The slab is bare and stoichiometric. A learned potential (PET-OMat) chose its cut and starting positions, from which r²SCAN relaxed it, with its middle held. A reconstruction may have been missed, and no other thickness was tried.", "The values leave out spin–orbit coupling."], "values": {"mean_surface_energy_J_per_m2": 0.59, "work_function_eV": [2.84, 2.78], "mean_tensile_surface_stress_averaged_over_directions_N_per_m": 0.3, "outer_atoms_move_out_from_slab_middle_A": [{"Li": -0.06}, {"Li": -0.11}]}, "structure": {"cell": {"a": 6.176}, "sites": [["Li", "4a", 0, 0, 0], ["Li", "4c", 0.25, 0.25, 0.25], ["Au", "4b", 0.5, 0.5, 0.5], ["Ge", "4d", 0.75, 0.75, 0.75]], "relaxed_in": "r²SCAN", "starting_structure": "a measured one from the Crystallography Open Database", "slab": {"atoms": 16, "thickness_A": 14.3, "surface_cell": {"a": 4.37, "b": 4.37, "gamma": 120.0}}}, "ground_state": {"method": "r²SCAN", "program": "dft", "energy_above_hull_meV_per_atom": 0, "magnetic_order": "none"}, "run_times": {"this_property": ["The learned potential PET-OMat, first guess at the structure, which DFT may not use (4 atoms): 9 s on 4 vCPUs (AMD EPYC).", "The learned potential PET-OMat, screening and relaxations of candidate slabs, 3 runs (at most 112 atoms): from 21 s (1 face) to 2.0 min (8 faces) on 16 vCPUs, summing to 3.3 min.", "r²SCAN relaxation in a fixed cell, 4 runs (cell with vacuum): from 14 s (16 atoms, 81 k-points, 5 steps) to 37 s (40 atoms, 36 k-points, 4 steps) on 16 vCPUs (AMD EPYC), summing to 1.8 min.", "r²SCAN single point, 5 runs: from 25 s (16 atoms, 169 k-points, cell with vacuum) to 66 s (4 atoms, 3,510 k-points) on 4 vCPUs (AMD EPYC), summing to 3.6 min.", "r²SCAN single point, 3 runs (cell with vacuum): from 25 s (20 atoms, 169 k-points) to 35 s (40 atoms, 81 k-points) on 16 vCPUs (AMD EPYC), summing to 90 s.", "Together these used 2.0 vCPU-hours.", "These runs were for 4 cuts of its faces together."]}}